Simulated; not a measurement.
{"formula": "CsAs2Se3", "space_group": "Pnma", "property": "Bader charges", "method": {"name": "r²SCAN+rVV10, with Bader's analysis of the density", "program": "our DFT code", "known_error": "In our tests on over 100 crystals, our DFT code's and VASP's mean charges of an element differed by 0.01 e in the median, and by about 0.3 e at most, in perchlorates, where our DFT code's match a calculation with all the electrons."}, "notes": ["Sites are numbered by element in the order of the structure's list, and are given only where an element's atoms differ by 0.05 e or more.", "A Bader charge is not an oxidation state: in a salt it's usually smaller, and in an alloy it also counts how the atoms share the space.", "Our own script averages the atoms' charges, and gives any maximum of the density on a bond between two like atoms of a non-metal or metalloid to those atoms.", "The remaining notes are on the crystal's structure and ground state.", "The gap in r²SCAN+rVV10 is typically 20 to 30% too narrow, by our tests."], "structure": {"cell": {"a": 14.734, "b": 7.474, "c": 13.357}, "sites": [["Cs", "4c", 0.0808, 0.25, 0.0964], ["Cs", "4c", 0.4061, 0.25, 0.0886], ["As", "4c", 0.2896, 0.25, 0.434], ["As", "4c", 0.4852, 0.25, 0.7785], ["As", "8d", 0.2439, 0.5812, 0.2275], ["Se", "4c", 0.0945, 0.25, 0.5936], ["Se", "4c", 0.3918, 0.25, 0.57], ["Se", "8d", 0.1151, 0.5117, 0.3372], ["Se", "8d", 0.1396, 0.0085, 0.8545]], "relaxed_in": "r²SCAN+rVV10", "starting_structure": "a calculated one from the Materials Project"}, "values": {"mean_charges_e": {"Cs": 0.81, "As": 0.43, "Se": -0.56}, "charges_of_unlike_sites_e": {"As1": 0.51, "As2": 0.53, "As3": 0.35, "Se1": -0.66, "Se2": -0.63, "Se3": -0.51, "Se4": -0.51}, "mean_basin_volumes_Å3": {"Cs": 38.3, "As": 22.9, "Se": 32.9}}, "ground_state": {"method": "r²SCAN+rVV10", "program": "our DFT code", "energy_above_hull_meV_per_atom": 0, "magnetic_order": "none"}, "run_times": {"this_property": ["Our DFT code, r²SCAN+rVV10 single point with Bader charges (48 atoms, 45 k-points): 2.0 min on 16 vCPUs (Intel Xeon)."]}}